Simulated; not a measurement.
{"formula": "Zr", "space_group": "P6_3/mmc", "property": "dilute substitutional solute", "of": {"solute": "Al"}, "method": {"name": "r²SCAN supercell, relaxed in a fixed cell and corrected for its strain", "program": "dft", "known_error": "In pure non-magnetic metals, plain r²SCAN missed 22 measured heats of solution by 0.13 eV on average and up to 0.5, 32 changes of volume by 0.6 Å³ and up to 3.8, with transition metals' the worst, and 18 bindings with a vacancy by 0.07 eV and up to 0.2, and all three heats at saturation were 0.3 to 0.7 eV too high."}, "notes": ["One atom of Al took the place of one of Zr in a supercell of 48 atoms that repeats every 10.3 Å, and the atoms were relaxed in the fixed cell."], "values": {"replaces": "Zr", "heat_of_solution_from_its_element_eV": -0.89, "heat_of_solution_at_saturation_eV": 0.35, "change_of_volume_Å3_per_solute_atom": -9.3, "strongest_binding_with_a_neighbouring_vacancy_eV": -0.05}, "structure": {"cell": {"a": 3.246, "c": 5.153}, "sites": [["Zr", "2c", "1/3", "2/3", 0.25]], "relaxed_in": "r²SCAN", "starting_structure": "a measured one from the Crystallography Open Database"}, "ground_state": {"method": "r²SCAN", "program": "dft", "energy_above_hull_meV_per_atom": 12, "magnetic_order": "none"}, "notes_on_the_results": {"notes": ["Its heat of solution is −0.89 eV, counted from fcc Al (space group Fm-3m), so dissolving it gives off heat. At saturation the heat is 0.35 eV, with a chemical potential, counted from the element at 0 K, of −1.24 eV for Al, in equilibrium with elemental Zr and solid Zr₃Al from the Materials Project. The higher the heat at saturation, the less dissolves.", "Relaxing moves the nearest atoms: 12 Zr by 0.07 Å inwards. The Al stays on the site, and as nearest neighbours has 12 Zr at 3.12 to 3.18 Å. By the cell's stress and the host's bulk modulus, each atom of Al would shrink the crystal by 9.3 Å³, or 40% of a mean atom's volume. For the fixed cell's strain, 0.01 eV has been taken off its energy there. This state has no moments, and no run started with one on the solute.", "Its binding energy with a vacancy of Zr at 3.19 Å is −0.05 eV, so they repel. There the Al moves 0.06 Å away from the empty site. With other neighbours it is −0.11 eV for Zr at 3.25 Å. Each is counted from the solute and the vacancy in cells of their own, with every cell corrected for its strain.", "No site between the atoms was calculated. The cell without a vacancy was relaxed again after the Al had been pushed 0.3 Å off its place, so that no symmetry could hold it. That gained no more than 0.02 eV. The cells with a vacancy kept their starting symmetry. A lower form may still have been missed. Zero-point motion and the entropy of vibrations are left out.", "The remaining notes are on the crystal's structure and ground state.", "r²SCAN puts another form of this element lower, and its energy above the hull is measured from that."]}, "run_times": {"this_property": ["Choice of a supercell: 3 s on 16 vCPUs (AMD EPYC).", "r²SCAN single point, 3 runs (2 atoms, 3,600 k-points): 5 to 8 s each on 4 vCPUs (AMD EPYC), summing to 20 s.", "r²SCAN single point, 8 runs: from 65 s (48 atoms, 3×3×3 k-mesh, spin-polarised) to 4.2 min (47 atoms, 3×3×3 k-mesh, spin-polarised) on 16 vCPUs (AMD EPYC), summing to 19 min.", "r²SCAN relaxation in a fixed cell, 9 runs (3×3×3 k-mesh): from 42 s (48 atoms, 4 steps) to 10 min (48 atoms, 5 steps) on 16 vCPUs, summing to 19 min.", "Together these used 10 vCPU-hours.", "Its runs, timed or not, include those on the perfect crystal, but not any shared ones behind its elements' energies and its competing phases."]}}